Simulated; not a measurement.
{"material": "Re(0001) on PdSi(011) (MnP structure)", "family": "metal films on ceramics with which they would react", "design": {"metal": "Re(0001)", "substrate": "PdSi(011)"}, "interface": "Re(0001) on PdSi(011) (MnP structure)", "metal_structure": "hcp", "model": "A clean film on a clean face, at 0 K. It is strained to a common cell with at least six of its atoms to a layer, and never to a smaller one or a multiple of that, even where the two lattices match, so it usually meets the face at many different sites. The work of adhesion is the work to part them, or twice the metal's surface energy if that is less. The contact angle follows from it by the Young–Dupré equation.", "method": "r²SCAN+rVV10 with PAW at 450 eV, in the DFT code. The learned potential PET-MAD searched for the face's reconstruction and the film's placing, and DFT relaxed the lowest that it found, with the ceramic's lower half held and the film's outer layers rigid. There is no dipole correction. Each material's crystal and surface energy, and an insulator's band edges, were calculated once beforehand, and aren't among this design's timed runs.", "check_against_measurements": {"summary": "This method failed its check. On 45 pairs that would react, changes in the work of adhesion were 1.3 J/m² from those of liquid drops, mostly read at second hand, where 0.45 was allowed and predicting none gives 0.94. Under half of the large changes had the right sign. The drops' works were divided by 0.78, for temperature. A real drop lies on the products of its reaction, while this film lies on the unreacted crystal. The angle was not scored, and the height and any barrier are unchecked.", "properties": {}}, "work_of_adhesion_J_per_m2": 3.53, "work_to_part_J_per_m2": 3.53, "work_to_part_before_sides_relax_J_per_m2": 3.85, "work_to_part_by_PET_MAD_J_per_m2": 3.03, "given_back_as_sides_relax_J_per_m2": {"film": 0.13, "ceramic": 0.19}, "contact_angle_degrees": 84, "metal_surface_energy_J_per_m2": 3.21, "ceramic_surface_energy_mean_of_both_faces_J_per_m2": 1.44, "first_layer_above_highest_ceramic_atom_angstrom": 1.92, "first_layer_to_nearest_ceramic_atom": {"Re–Si": {"least_angstrom": 2.35, "mean_angstrom": 2.68, "film_atoms": 12, "film_atoms_near_the_least": 10, "near_means_within_angstrom": 0.35}, "Re–Pd": {"least_angstrom": 2.82, "mean_angstrom": 3.03, "film_atoms": 12, "film_atoms_near_the_least": 11, "near_means_within_angstrom": 0.35}}, "in_the_top_angstrom_of_a_cell_of_the_bare_face": "2 Si and 2 Pd", "area_angstrom2": 78.3, "film_principal_strains": [0.0131, -0.018], "angle_as_laid_between_film_shortest_in_plane_bond_and_face_shortest_repeat_degrees": 0.0, "k_mesh": [5, 2, 1], "crystals": ["PdSi is indexed in Pnma, with a = 5.577 Å, b = 3.423 Å, c = 6.132 Å, as DFT relaxed it. It started from the Crystallography Open Database's entry 1527349, which PET-MAD relaxed first."], "structure_relaxed_by_PET_MAD": {"cell_angstrom": [[5.577, 0.0, 0.0], [0.0, 14.045, 0.0], [0.0, 0.0, 27.209]], "elements": ["Si", "Si", "Si", "Si", "Pd", "Pd", "Pd", "Pd", "Pd", "Pd", "Pd", "Pd", "Si", "Si", "Si", "Si", "Si", "Si", "Si", "Si", "Pd", "Pd", "Pd", "Pd", "Pd", "Pd", "Pd", "Pd", "Si", "Si", "Si", "Si", "Si", "Si", "Si", "Si", "Pd", "Pd", "Pd", "Pd", "Pd", "Pd", "Pd", "Pd", "Si", "Si", "Si", "Si", "Re", "Re", "Re", "Re", "Re", "Re", "Re", "Re", "Re", "Re", "Re", "Re", "Re", "Re", "Re", "Re", "Re", "Re", "Re", "Re", "Re", "Re", "Re", "Re", "Re", "Re", "Re", "Re", "Re", "Re", "Re", "Re", "Re", "Re", "Re", "Re", "Re", "Re", "Re", "Re", "Re", "Re", "Re", "Re", "Re", "Re", "Re", "Re"], "positions_angstrom": [[4.635, 6.199, 5.5], [4.635, 13.222, 5.5], [3.731, 2.688, 5.5], [3.731, 9.711, 5.5], [5.573, 1.294, 6.296], [5.573, 8.316, 6.296], [2.793, 4.805, 6.297], [2.793, 11.828, 6.297], [5.515, 4.104, 6.508], [5.515, 11.127, 6.508], [2.851, 0.593, 6.507], [2.851, 7.616, 6.507], [0.992, 6.2, 7.184], [0.992, 13.223, 7.184], [1.798, 2.689, 7.184], [1.798, 9.712, 7.184], [4.572, 0.63, 8.362], [4.572, 7.652, 8.362], [3.793, 4.141, 8.362], [3.793, 11.164, 8.362], [0.02, 2.733, 9.105], [0.02, 9.756, 9.105], [2.768, 6.244, 9.105], [2.768, 13.267, 9.105], [5.581, 5.616, 9.498], [5.558, 12.636, 9.502], [2.796, 2.105, 9.443], [2.804, 9.146, 9.386], [0.979, 0.699, 10.244], [0.993, 7.738, 10.144], [1.805, 4.19, 10.258], [1.783, 11.219, 10.313], [4.615, 2.286, 11.353], [4.588, 9.319, 11.33], [3.808, 5.73, 11.263], [3.712, 12.772, 11.388], [0.119, 4.354, 12.24], [-0.061, 11.326, 12.276], [2.705, 0.894, 12.134], [2.754, 7.937, 11.92], [-0.136, 0.19, 12.39], [-0.013, 7.088, 12.226], [2.919, 3.741, 12.37], [2.728, 10.749, 12.538], [1.029, 2.357, 13.147], [0.906, 9.064, 13.1], [2.178, 5.991, 13.112], [1.656, 12.903, 13.113], [1.227, 0.726, 14.993], [4.001, 0.765, 15.053], [2.563, 3.101, 15.121], [-0.312, 3.142, 15.052], [1.003, 5.433, 15.076], [3.913, 5.445, 14.945], [2.58, 7.835, 14.976], [-0.251, 7.808, 15.07], [1.214, 10.252, 15.099], [4.042, 10.139, 15.064], [2.736, 12.423, 15.144], [-0.177, 12.535, 15.02], [2.588, 1.534, 17.223], [-0.193, 1.543, 17.179], [3.948, 3.899, 17.242], [1.158, 3.881, 17.223], [2.554, 6.233, 17.136], [-0.246, 6.242, 17.242], [3.949, 8.565, 17.196], [1.182, 8.571, 17.163], [2.607, 10.895, 17.284], [-0.211, 10.915, 17.257], [4.019, 13.268, 17.254], [1.202, 13.248, 17.206], [1.186, 0.776, 19.484], [3.975, 0.776, 19.484], [2.58, 3.117, 19.484], [-0.208, 3.117, 19.484], [1.186, 5.458, 19.484], [3.975, 5.458, 19.484], [2.58, 7.799, 19.484], [-0.208, 7.799, 19.484], [1.186, 10.14, 19.484], [3.975, 10.14, 19.484], [2.58, 12.481, 19.484], [-0.208, 12.481, 19.484], [2.58, 1.556, 21.709], [-0.208, 1.556, 21.709], [3.975, 3.897, 21.709], [1.186, 3.897, 21.709], [2.58, 6.238, 21.709], [-0.208, 6.238, 21.709], [3.975, 8.579, 21.709], [1.186, 8.579, 21.709], [2.58, 10.92, 21.709], [-0.208, 10.92, 21.709], [3.975, 13.261, 21.709], [1.186, 13.261, 21.709]]}, "structure_relaxed_by_DFT": {"cell_angstrom": [[5.577, 0.0, 0.0], [0.0, 14.045, 0.0], [0.0, 0.0, 27.209]], "elements": ["Si", "Si", "Si", "Si", "Pd", "Pd", "Pd", "Pd", "Pd", "Pd", "Pd", "Pd", "Si", "Si", "Si", "Si", "Si", "Si", "Si", "Si", "Pd", "Pd", "Pd", "Pd", "Pd", "Pd", "Pd", "Pd", "Si", "Si", "Si", "Si", "Si", "Si", "Si", "Si", "Pd", "Pd", "Pd", "Pd", "Pd", "Pd", "Pd", "Pd", "Si", "Si", "Si", "Si", "Re", "Re", "Re", "Re", "Re", "Re", "Re", "Re", "Re", "Re", "Re", "Re", "Re", "Re", "Re", "Re", "Re", "Re", "Re", "Re", "Re", "Re", "Re", "Re", "Re", "Re", "Re", "Re", "Re", "Re", "Re", "Re", "Re", "Re", "Re", "Re", "Re", "Re", "Re", "Re", "Re", "Re", "Re", "Re", "Re", "Re", "Re", "Re"], "positions_angstrom": [[4.635, 6.199, 5.5], [4.635, 13.222, 5.5], [3.731, 2.688, 5.5], [3.731, 9.711, 5.5], [5.573, 1.294, 6.296], [5.573, 8.316, 6.296], [2.793, 4.805, 6.297], [2.793, 11.828, 6.297], [5.515, 4.104, 6.508], [5.515, 11.127, 6.508], [2.851, 0.593, 6.507], [2.851, 7.616, 6.507], [0.992, 6.2, 7.184], [0.992, 13.223, 7.184], [1.798, 2.689, 7.184], [1.798, 9.712, 7.184], [4.572, 0.63, 8.362], [4.572, 7.652, 8.362], [3.793, 4.141, 8.362], [3.793, 11.164, 8.362], [0.02, 2.733, 9.105], [0.02, 9.756, 9.105], [2.768, 6.244, 9.105], [2.768, 13.267, 9.105], [5.574, 5.608, 9.469], [5.552, 12.634, 9.471], [2.804, 2.109, 9.435], [2.808, 9.152, 9.39], [0.989, 0.691, 10.238], [0.999, 7.722, 10.16], [1.794, 4.19, 10.249], [1.774, 11.223, 10.292], [4.619, 2.272, 11.359], [4.584, 9.301, 11.339], [3.825, 5.713, 11.26], [3.712, 12.76, 11.413], [0.123, 4.333, 12.229], [-0.049, 11.314, 12.244], [2.708, 0.873, 12.144], [2.781, 7.916, 11.936], [-0.139, 0.175, 12.365], [-0.007, 7.052, 12.248], [2.93, 3.722, 12.331], [2.734, 10.725, 12.499], [1.039, 2.338, 13.101], [0.916, 9.049, 13.043], [2.179, 5.961, 13.084], [1.643, 12.866, 13.062], [1.21, 0.722, 14.94], [3.982, 0.768, 15.048], [2.562, 3.099, 15.057], [-0.297, 3.129, 15.008], [1.023, 5.425, 15.06], [3.927, 5.428, 14.929], [2.59, 7.823, 14.971], [-0.263, 7.798, 15.023], [1.202, 10.235, 15.05], [4.035, 10.119, 15.029], [2.732, 12.42, 15.097], [-0.191, 12.519, 14.991], [2.579, 1.527, 17.147], [-0.196, 1.533, 17.111], [3.937, 3.884, 17.138], [1.161, 3.867, 17.152], [2.538, 6.222, 17.089], [-0.253, 6.239, 17.151], [3.943, 8.553, 17.141], [1.168, 8.562, 17.109], [2.594, 10.887, 17.179], [-0.209, 10.904, 17.166], [4.011, 13.255, 17.173], [1.212, 13.238, 17.123], [1.179, 0.77, 19.434], [3.968, 0.77, 19.434], [2.573, 3.111, 19.434], [-0.215, 3.111, 19.434], [1.179, 5.452, 19.434], [3.968, 5.452, 19.434], [2.573, 7.793, 19.434], [-0.215, 7.793, 19.434], [1.179, 10.134, 19.434], [3.968, 10.134, 19.434], [2.573, 12.475, 19.434], [-0.215, 12.475, 19.434], [2.573, 1.55, 21.659], [-0.215, 1.55, 21.659], [3.968, 3.891, 21.659], [1.179, 3.891, 21.659], [2.573, 6.232, 21.659], [-0.215, 6.232, 21.659], [3.968, 8.573, 21.659], [1.179, 8.573, 21.659], [2.573, 10.914, 21.659], [-0.215, 10.914, 21.659], [3.968, 13.255, 21.659], [1.179, 13.255, 21.659]]}, "notes_on_the_results": {"warnings": ["The ceramic itself would cleave for less than the work of adhesion, at 2.87 J/m².", "By PET-MAD's energies of known phases, these two would react, by 0.12 eV an atom. This is their contact before any new phase has grown."]}, "run_times": ["search of a film's placings with PET-MAD (96 atoms): 66 s on 16 vCPUs (AMD EPYC).", "r²SCAN+rVV10 relaxation of a slab, 5 runs (48 to 96 atoms): 42 to 468 s each on 16 vCPUs (AMD EPYC, Intel Xeon)."]}